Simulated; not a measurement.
{"material": "amorphous Al₀.₇Ta₀.₃O₁.₃₁N₀.₃₃ on GaN", "family": "amorphous insulators on GaN and silicon carbide", "design": {"channel": "GaN", "host": "Al", "guest": "Ta", "share": 0.3, "nitrogen": 0.2}, "what": "one periodic stack of amorphous Al₀.₇Ta₀.₃O₁.₃₁N₀.₃₃ and GaN(0001), with two interfaces", "formula": "Al33Ga120Ta14H18N137O68", "method": "Quenched from the melt with the learned potential PET-MAD, and partly relaxed in r²SCAN with the channel's inner planes held. The barriers use this stack's line-up, HSE06 edges for the channel, and dielectric-dependent PBE0 edges for the vibrating glass. The channel is two mirrored halves, whose backs are capped with hydrogen and face each other across a gap.", "check_against_measurements": {"summary": "Barriers for holes were compared with 18 photoemission values from three groups, mostly of simple oxides on GaN. A change of insulator within one group's values was 0.63 eV off, against 1.03 eV for predicting no change, but among the metal oxides alone it was hardly better than predicting no change. Barriers for electrons failed the same check (1.6 eV off, no better than no change), and oxynitrides, the interface's own dipole and the other properties are unchecked.", "properties": {"barrier for holes": {"bar": "missed, with an error in a change of 0.63 eV, where 0.5 was allowed and predicting no change gives 1.03", "least_change_taken_as_resolved": "0.65 eV"}}, "failed": {"barrier for electrons": "an error in a change of 1.63 eV, against a bar of 0.50 and 1.60 for predicting no change"}}, "known_limit": "Against 12 measured cases on GaN and SiC, ten of this method's conduction edges were within about 0.8 eV, as often high as low. MgO's was about 3 eV too low, and that of an oxide of Al and Ti 1.5 eV too high. So a change in the barrier for electrons between insulators was no better than predicting none.", "caveats": ["By our own rule, a cell is partly crystallised if its cations' strongest Bragg peak is over half a perfect crystal's. Glassy ones have 0.15 to 0.4 of it, and some lie between.", "The hybrid's gaps of these glasses can miss those of real films by about 2 eV either way. Silica's is 9.9 eV against a measured 8.9 (Afanas'ev and Stesmans, 2000), and MgO's barriers on GaN are 2.3 eV for holes and 0.1 for electrons, against a measured 1.2 and 2.8 (Supardan and colleagues, 2019)."], "against_photoemission": "This very pair wasn't compared. In the check's Al₂O₃ on GaN, the insulator's conduction edge over the channel's valence edge is 0.13 eV above the median of 3 series of measurements (whose values span 0.8 eV), and the barrier for holes is within 0.1 eV of the median of 2 series of measurements (whose values span 0.8 eV). Nitrogen moves the valence edge, and this design may miss by another amount.", "quench_ps": 13.8, "partly_crystallised": false, "strongest_bragg_peak_of_the_cations": 0.207, "barriers_ev": {"electrons": 2.03, "holes": 0.242}, "r2scan_gap_at_one_k_point_ev": 1.007, "largest_force_left_ev_angstrom": 0.116, "structure_from_learned_potential": {"lattice_angstrom": [[9.567, 5.524, 0.0], [-9.567, 5.524, 0.0], [0.0, 0.0, 46.542]], "sites_fractional": [["Ga", 0.0022, 0.5, 0.5994], ["Ga", 0.1677, 0.8332, 0.6052], ["Ga", 0.0041, 0.9973, 0.6031], ["Ga", 0.1752, 0.3299, 0.6043], ["Ga", 0.3353, 0.6653, 0.6023], ["Ga", 0.3371, 0.1649, 0.6055], ["Ga", 0.5007, 0.5088, 0.6051], ["Ga", 0.6722, 0.839, 0.6006], ["Ga", 0.5046, 0.9993, 0.601], ["Ga", 0.6676, 0.3365, 0.6033], ["Ga", 0.8336, 0.6677, 0.6033], ["Ga", 0.8357, 0.1681, 0.6015], ["N", 0.1695, 0.6677, 0.5888], ["N", 0.3356, 0.9993, 0.5895], ["N", 0.1713, 0.1616, 0.5894], ["N", 0.3346, 0.5, 0.5889], ["N", 0.5006, 0.8313, 0.5883], ["N", 0.5002, 0.3381, 0.5919], ["N", 0.6679, 0.6684, 0.5886], ["N", 0.8421, 0.0058, 0.5882], ["N", 0.6683, 0.1703, 0.5886], ["N", 0.8333, 0.5003, 0.589], ["N", 0.0019, 0.8301, 0.5893], ["N", 0.0064, 0.3323, 0.5896], ["Ga", 0.1679, 0.6681, 0.547], ["Ga", 0.3327, 0.9998, 0.5476], ["Ga", 0.1675, 0.1657, 0.5476], ["Ga", 0.3337, 0.4998, 0.5473], ["Ga", 0.4996, 0.8325, 0.5465], ["Ga", 0.4992, 0.3339, 0.5482], ["Ga", 0.6665, 0.6661, 0.5471], ["Ga", 0.8353, 0.0009, 0.5466], ["Ga", 0.6667, 0.1674, 0.5467], ["Ga", 0.8326, 0.5004, 0.5469], ["Ga", 0.0005, 0.8327, 0.5475], ["Ga", 0.0017, 0.3327, 0.5471], ["N", 0.0, 0.5, 0.5333], ["N", 0.1667, 0.8333, 0.5333], ["N", 0.0, 0.0, 0.5333], ["N", 0.1667, 0.3333, 0.5333], ["N", 0.3333, 0.6667, 0.5333], ["N", 0.3333, 0.1667, 0.5333], ["N", 0.5, 0.5, 0.5333], ["N", 0.6667, 0.8333, 0.5333], ["N", 0.5, 0.0, 0.5333], ["N", 0.6667, 0.3333, 0.5333], ["N", 0.8333, 0.6667, 0.5333], ["N", 0.8333, 0.1667, 0.5333], ["Ga", 0.0, 0.5, 0.4912], ["Ga", 0.1667, 0.8333, 0.4912], ["Ga", 0.0, 0.0, 0.4912], ["Ga", 0.1667, 0.3333, 0.4912], ["Ga", 0.3333, 0.6667, 0.4912], ["Ga", 0.3333, 0.1667, 0.4912], ["Ga", 0.5, 0.5, 0.4912], ["Ga", 0.6667, 0.8333, 0.4912], ["Ga", 0.5, 0.0, 0.4912], ["Ga", 0.6667, 0.3333, 0.4912], ["Ga", 0.8333, 0.6667, 0.4912], ["Ga", 0.8333, 0.1667, 0.4912], ["N", 0.1667, 0.6667, 0.4775], ["N", 0.3333, 1.0, 0.4775], ["N", 0.1667, 0.1667, 0.4775], ["N", 0.3333, 0.5, 0.4775], ["N", 0.5, 0.8333, 0.4775], ["N", 0.5, 0.3333, 0.4775], ["N", 0.6667, 0.6667, 0.4775], ["N", 0.8333, 1.0, 0.4775], ["N", 0.6667, 0.1667, 0.4775], ["N", 0.8333, 0.5, 0.4775], ["N", 0.0, 0.8333, 0.4775], ["N", 1.0, 0.3333, 0.4775], ["Ga", 0.1667, 0.6667, 0.4354], ["Ga", 0.3333, 1.0, 0.4354], ["Ga", 0.1667, 0.1667, 0.4354], ["Ga", 0.3333, 0.5, 0.4354], ["Ga", 0.5, 0.8333, 0.4354], ["Ga", 0.5, 0.3333, 0.4354], ["Ga", 0.6667, 0.6667, 0.4354], ["Ga", 0.8333, 1.0, 0.4354], ["Ga", 0.6667, 0.1667, 0.4354], ["Ga", 0.8333, 0.5, 0.4354], ["Ga", 0.0, 0.8333, 0.4354], ["Ga", 1.0, 0.3333, 0.4354], ["N", 0.0, 0.5, 0.4217], ["N", 0.1667, 0.8333, 0.4217], ["N", 0.0, 0.0, 0.4217], ["N", 0.1667, 0.3333, 0.4217], ["N", 0.3333, 0.6667, 0.4217], ["N", 0.3333, 0.1667, 0.4217], ["N", 0.5, 0.5, 0.4217], ["N", 0.6667, 0.8333, 0.4217], ["N", 0.5, 0.0, 0.4217], ["N", 0.6667, 0.3333, 0.4217], ["N", 0.8333, 0.6667, 0.4217], ["N", 0.8333, 0.1667, 0.4217], ["Ga", 0.0, 0.5, 0.3796], ["Ga", 0.1667, 0.8333, 0.3796], ["Ga", 0.0, 0.0, 0.3796], ["Ga", 0.1667, 0.3333, 0.3796], ["Ga", 0.3333, 0.6667, 0.3796], ["Ga", 0.3333, 0.1667, 0.3796], ["Ga", 0.5, 0.5, 0.3796], ["Ga", 0.6667, 0.8333, 0.3796], ["Ga", 0.5, 0.0, 0.3796], ["Ga", 0.6667, 0.3333, 0.3796], ["Ga", 0.8333, 0.6667, 0.3796], ["Ga", 0.8333, 0.1667, 0.3796], ["N", 0.1667, 0.6667, 0.3659], ["N", 0.3333, 1.0, 0.3659], ["N", 0.1667, 0.1667, 0.3659], ["N", 0.3333, 0.5, 0.3659], ["N", 0.5, 0.8333, 0.3659], ["N", 0.5, 0.3333, 0.3659], ["N", 0.6667, 0.6667, 0.3659], ["N", 0.8333, 1.0, 0.3659], ["N", 0.6667, 0.1667, 0.3659], ["N", 0.8333, 0.5, 0.3659], ["N", 0.0, 0.8333, 0.3659], ["N", 1.0, 0.3333, 0.3659], ["H", 0.3333, 1.0, 0.344], ["H", 0.1667, 0.1667, 0.344], ["H", 0.3333, 0.5, 0.344], ["H", 0.5, 0.8333, 0.344], ["H", 0.6667, 0.6667, 0.344], ["H", 0.6667, 0.1667, 0.344], ["H", 0.8333, 0.5, 0.344], ["H", 0.0, 0.8333, 0.344], ["H", 1.0, 0.3333, 0.344], ["Ga", 0.0109, 0.5021, 0.9998], ["Ga", 0.1717, 0.8392, 0.9974], ["Ga", 0.9938, 0.9875, 0.9999], ["Ga", 0.1603, 0.3247, 0.9997], ["Ga", 0.3382, 0.6706, 0.0028], ["Ga", 0.3329, 0.1655, 0.0021], ["Ga", 0.499, 0.4995, 0.0083], ["Ga", 0.6662, 0.8333, 0.9989], ["Ga", 0.5078, 0.9993, 0.9982], ["Ga", 0.6727, 0.3347, 0.0017], ["Ga", 0.8342, 0.6601, 0.0032], ["Ga", 0.8365, 0.1669, 0.9971], ["N", 0.1725, 0.6747, 0.0137], ["N", 0.3409, 0.0018, 0.0129], ["N", 0.1602, 0.1594, 0.0138], ["N", 0.3279, 0.4931, 0.0143], ["N", 0.5051, 0.8338, 0.0148], ["N", 0.5024, 0.3333, 0.0142], ["N", 0.6664, 0.6676, 0.0146], ["N", 0.8332, 0.999, 0.0127], ["N", 0.6714, 0.1671, 0.0134], ["N", 0.8417, 0.4986, 0.0148], ["N", 0.0018, 0.828, 0.0144], ["N", 0.9992, 0.3298, 0.0139], ["Ga", 0.1666, 0.6685, 0.0556], ["Ga", 0.3345, 0.9988, 0.0552], ["Ga", 0.1648, 0.1656, 0.0558], ["Ga", 0.3303, 0.4986, 0.0569], ["Ga", 0.5016, 0.8345, 0.0561], ["Ga", 0.5005, 0.3314, 0.057], ["Ga", 0.6683, 0.6695, 0.057], ["Ga", 0.8336, 0.0009, 0.0551], ["Ga", 0.6676, 0.1656, 0.0552], ["Ga", 0.8352, 0.4996, 0.0564], ["Ga", 0.0018, 0.8336, 0.056], ["Ga", 0.9988, 0.3322, 0.0555], ["N", 0.0, 0.5, 0.0696], ["N", 0.1667, 0.8333, 0.0696], ["N", 0.0, 0.0, 0.0696], ["N", 0.1667, 0.3333, 0.0696], ["N", 0.3333, 0.6667, 0.0696], ["N", 0.3333, 0.1667, 0.0696], ["N", 0.5, 0.5, 0.0696], ["N", 0.6667, 0.8333, 0.0696], ["N", 0.5, 0.0, 0.0696], ["N", 0.6667, 0.3333, 0.0696], ["N", 0.8333, 0.6667, 0.0696], ["N", 0.8333, 0.1667, 0.0696], ["Ga", 0.0, 0.5, 0.1116], ["Ga", 0.1667, 0.8333, 0.1116], ["Ga", 0.0, 0.0, 0.1116], ["Ga", 0.1667, 0.3333, 0.1116], ["Ga", 0.3333, 0.6667, 0.1116], ["Ga", 0.3333, 0.1667, 0.1116], ["Ga", 0.5, 0.5, 0.1116], ["Ga", 0.6667, 0.8333, 0.1116], ["Ga", 0.5, 0.0, 0.1116], ["Ga", 0.6667, 0.3333, 0.1116], ["Ga", 0.8333, 0.6667, 0.1116], ["Ga", 0.8333, 0.1667, 0.1116], ["N", 0.1667, 0.6667, 0.1254], ["N", 0.3333, 1.0, 0.1254], ["N", 0.1667, 0.1667, 0.1254], ["N", 0.3333, 0.5, 0.1254], ["N", 0.5, 0.8333, 0.1254], ["N", 0.5, 0.3333, 0.1254], ["N", 0.6667, 0.6667, 0.1254], ["N", 0.8333, 1.0, 0.1254], ["N", 0.6667, 0.1667, 0.1254], ["N", 0.8333, 0.5, 0.1254], ["N", 0.0, 0.8333, 0.1254], ["N", 1.0, 0.3333, 0.1254], ["Ga", 0.1667, 0.6667, 0.1674], ["Ga", 0.3333, 1.0, 0.1674], ["Ga", 0.1667, 0.1667, 0.1674], ["Ga", 0.3333, 0.5, 0.1674], ["Ga", 0.5, 0.8333, 0.1674], ["Ga", 0.5, 0.3333, 0.1674], ["Ga", 0.6667, 0.6667, 0.1674], ["Ga", 0.8333, 1.0, 0.1674], ["Ga", 0.6667, 0.1667, 0.1674], ["Ga", 0.8333, 0.5, 0.1674], ["Ga", 0.0, 0.8333, 0.1674], ["Ga", 1.0, 0.3333, 0.1674], ["N", 0.0, 0.5, 0.1812], ["N", 0.1667, 0.8333, 0.1812], ["N", 0.0, 0.0, 0.1812], ["N", 0.1667, 0.3333, 0.1812], ["N", 0.3333, 0.6667, 0.1812], ["N", 0.3333, 0.1667, 0.1812], ["N", 0.5, 0.5, 0.1812], ["N", 0.6667, 0.8333, 0.1812], ["N", 0.5, 0.0, 0.1812], ["N", 0.6667, 0.3333, 0.1812], ["N", 0.8333, 0.6667, 0.1812], ["N", 0.8333, 0.1667, 0.1812], ["Ga", 0.0, 0.5, 0.2232], ["Ga", 0.1667, 0.8333, 0.2232], ["Ga", 0.0, 0.0, 0.2232], ["Ga", 0.1667, 0.3333, 0.2232], ["Ga", 0.3333, 0.6667, 0.2232], ["Ga", 0.3333, 0.1667, 0.2232], ["Ga", 0.5, 0.5, 0.2232], ["Ga", 0.6667, 0.8333, 0.2232], ["Ga", 0.5, 0.0, 0.2232], ["Ga", 0.6667, 0.3333, 0.2232], ["Ga", 0.8333, 0.6667, 0.2232], ["Ga", 0.8333, 0.1667, 0.2232], ["N", 0.1667, 0.6667, 0.237], ["N", 0.3333, 1.0, 0.237], ["N", 0.1667, 0.1667, 0.237], ["N", 0.3333, 0.5, 0.237], ["N", 0.5, 0.8333, 0.237], ["N", 0.5, 0.3333, 0.237], ["N", 0.6667, 0.6667, 0.237], ["N", 0.8333, 1.0, 0.237], ["N", 0.6667, 0.1667, 0.237], ["N", 0.8333, 0.5, 0.237], ["N", 0.0, 0.8333, 0.237], ["N", 1.0, 0.3333, 0.237], ["H", 0.3333, 1.0, 0.2589], ["H", 0.1667, 0.1667, 0.2589], ["H", 0.3333, 0.5, 0.2589], ["H", 0.5, 0.8333, 0.2589], ["H", 0.6667, 0.6667, 0.2589], ["H", 0.6667, 0.1667, 0.2589], ["H", 0.8333, 0.5, 0.2589], ["H", 0.0, 0.8333, 0.2589], ["H", 1.0, 0.3333, 0.2589], ["O", 0.6431, 0.1804, 0.9156], ["Al", 0.523, 0.2732, 0.6665], ["Al", 0.3611, 0.9686, 0.6556], ["O", 0.1314, 0.3492, 0.7405], ["Al", 0.1545, 0.648, 0.6533], ["Al", 0.0851, 0.2949, 0.8633], ["O", 0.5893, 0.1971, 0.6912], ["N", 0.7269, 0.5093, 0.7621], ["O", 0.9915, 0.5251, 0.7386], ["Al", 0.7439, 0.5144, 0.9361], ["Ta", 0.2434, 0.6847, 0.8703], ["O", 0.1865, 0.5815, 0.7792], ["O", 0.0723, 0.5135, 0.9631], ["O", 0.1511, 0.6345, 0.6918], ["N", 0.4851, 0.236, 0.861], ["N", 0.1542, 0.0006, 0.8484], ["O", 0.457, 0.3734, 0.7572], ["O", 0.2269, 0.3155, 0.6401], ["O", 0.3763, 0.6599, 0.9646], ["Al", 0.6858, 0.9898, 0.9427], ["Al", 0.3843, 0.4839, 0.8801], ["O", 0.8681, 0.2131, 0.7384], ["Al", 0.482, 0.0756, 0.719], ["Al", 0.212, 0.8047, 0.7068], ["O", 0.1889, 0.8938, 0.9591], ["O", 0.2134, 0.9461, 0.7906], ["N", 0.9042, 0.3435, 0.6912], ["O", 0.8196, 0.8013, 0.8566], ["Ta", 0.5143, 0.2305, 0.9019], ["O", 0.1077, 0.1457, 0.6919], ["Ta", 0.1155, 0.4051, 0.7975], ["O", 0.8668, 0.9313, 0.8106], ["O", 0.8338, 0.969, 0.7479], ["O", 0.5572, 0.5911, 0.8722], ["Al", 0.8222, 0.1353, 0.8806], ["O", 0.3722, 0.9413, 0.693], ["Al", 0.582, 0.3202, 0.762], ["O", 0.7933, 0.6407, 0.9647], ["O", 0.5501, 0.9876, 0.9614], ["O", 0.3406, 0.4872, 0.9164], ["Al", 0.6792, 0.0173, 0.6575], ["O", 0.0254, 0.9795, 0.6422], ["Ta", 0.068, 0.4445, 0.7131], ["Ta", 0.7794, 0.2261, 0.7758], ["Al", 0.9942, 0.4754, 0.9014], ["O", 0.2526, 0.3024, 0.8698], ["O", 0.9775, 0.9362, 0.9606], ["Al", 0.5376, 0.9264, 0.8167], ["O", 0.7004, 0.8449, 0.9581], ["O", 0.5186, 0.9871, 0.6415], ["N", 0.8288, 0.8634, 0.6918], ["O", 0.5999, 0.2716, 0.7985], ["O", 0.4431, 0.7965, 0.7937], ["O", 0.071, 0.1096, 0.9213], ["O", 0.7912, 0.6848, 0.9144], ["Ta", 0.0191, 0.9593, 0.6815], ["Al", 0.5707, 0.5696, 0.7604], ["O", 0.3037, 0.184, 0.9638], ["O", 0.9552, 0.6495, 0.8092], ["Al", 0.8668, 0.0931, 0.8161], ["O", 0.4198, 0.3301, 0.6829], ["O", 0.7174, 0.9748, 0.9046], ["O", 0.8822, 0.4111, 0.7918], ["Al", 0.9818, 0.1466, 0.7513], ["N", 0.0301, 0.5877, 0.8703], ["Al", 0.2441, 0.9292, 0.8263], ["O", 0.3531, 0.0774, 0.7397], ["N", 0.6984, 0.8782, 0.6401], ["O", 0.6516, 0.0803, 0.8647], ["Al", 0.8227, 0.7941, 0.9457], ["Ta", 0.3675, 0.7195, 0.7592], ["O", 0.5988, 0.8428, 0.8418], ["O", 0.6859, 0.35, 0.6445], ["O", 0.2464, 0.7868, 0.7424], ["Al", 0.6761, 0.8603, 0.7188], ["O", 0.8063, 0.6721, 0.6424], ["Al", 0.8467, 0.3506, 0.655], ["N", 0.9549, 0.2121, 0.7867], ["Al", 0.7307, 0.6475, 0.8781], ["Al", 0.3924, 0.5834, 0.6679], ["O", 0.3893, 0.137, 0.6439], ["Al", 0.8079, 0.8156, 0.7655], ["Al", 0.708, 0.7804, 0.8261], ["O", 0.5231, 0.8506, 0.7365], ["O", 0.6795, 0.7152, 0.7387], ["Ta", 0.2359, 0.5271, 0.9424], ["N", 0.9802, 0.2971, 0.8988], ["O", 0.3059, 0.6392, 0.6429], ["O", 0.1715, 0.6005, 0.9124], ["O", 0.6955, 0.0267, 0.6957], ["N", 0.6969, 0.0884, 0.8068], ["O", 0.6694, 0.6951, 0.7926], ["N", 0.8424, 0.1691, 0.9547], ["Al", 0.01, 0.2185, 0.9337], ["O", 0.2439, 0.455, 0.6891], ["O", 0.5411, 0.7066, 0.6884], ["Ta", 0.9047, 0.5151, 0.8392], ["O", 0.7705, 0.5397, 0.8572], ["O", 0.2933, 0.5547, 0.8618], ["O", 0.96, 0.7907, 0.7609], ["O", 0.8562, 0.4517, 0.9229], ["O", 0.4065, 0.571, 0.7547], ["O", 0.2375, 0.7732, 0.8375], ["Ta", 0.9143, 0.5922, 0.7685], ["Al", 0.7483, 0.2007, 0.7107], ["N", 0.1915, 0.8238, 0.6453], ["N", 0.2541, 0.3649, 0.7982], ["Ta", 0.1698, 0.9733, 0.7538], ["O", 0.4388, 0.0063, 0.8281], ["N", 0.9383, 0.1132, 0.8536], ["O", 0.5133, 0.5653, 0.6439], ["N", 0.6364, 0.197, 0.7448], ["O", 0.1522, 0.3317, 0.9587], ["O", 0.1077, 0.8868, 0.7088], ["O", 0.7876, 0.3176, 0.8474], ["O", 0.9969, 0.4997, 0.6401], ["Ta", 0.1868, 0.0453, 0.9392], ["Al", 0.5815, 0.9055, 0.8769], ["O", 0.5827, 0.4085, 0.9169], ["Al", 0.9741, 0.9627, 0.8454], ["Al", 0.2754, 0.3275, 0.7609], ["Al", 0.2507, 0.2997, 0.6762], ["O", 0.0588, 0.3994, 0.8368], ["O", 0.4107, 0.8242, 0.8883], ["Ta", 0.6984, 0.7373, 0.6619], ["Ta", 0.6001, 0.1964, 0.8349], ["Al", 0.7723, 0.2837, 0.9412], ["O", 0.6946, 0.3575, 0.9629], ["Al", 0.2777, 0.1526, 0.8683], ["N", 0.1399, 0.1248, 0.7558], ["N", 0.3169, 0.1061, 0.9068], ["O", 0.81, 0.182, 0.6414]]}, "structure_after_r2scan": {"lattice_angstrom": [[9.567, 5.524, 0.0], [-9.567, 5.524, 0.0], [0.0, 0.0, 46.542]], "sites_fractional": [["Ga", 0.9982, 0.4994, 0.5992], ["Ga", 0.1639, 0.8308, 0.6046], ["Ga", 0.0, 0.9964, 0.6034], ["Ga", 0.1759, 0.3338, 0.605], ["Ga", 0.3304, 0.6633, 0.6018], ["Ga", 0.336, 0.1624, 0.6053], ["Ga", 0.5007, 0.5075, 0.6027], ["Ga", 0.6674, 0.8373, 0.6019], ["Ga", 0.5024, 0.9987, 0.6012], ["Ga", 0.6626, 0.3345, 0.6038], ["Ga", 0.8286, 0.6679, 0.6049], ["Ga", 0.8338, 0.1685, 0.6019], ["N", 0.1654, 0.6661, 0.5881], ["N", 0.3335, 0.9981, 0.5892], ["N", 0.1698, 0.1638, 0.5908], ["N", 0.3324, 0.4994, 0.5881], ["N", 0.497, 0.8305, 0.5884], ["N", 0.4972, 0.3349, 0.5909], ["N", 0.6678, 0.6708, 0.5881], ["N", 0.8381, 0.0048, 0.5888], ["N", 0.6664, 0.1699, 0.5887], ["N", 0.8284, 0.5001, 0.5894], ["N", 0.9978, 0.8296, 0.5896], ["N", 0.0051, 0.3323, 0.5899], ["Ga", 0.1673, 0.6678, 0.5467], ["Ga", 0.3327, 0.9996, 0.5475], ["Ga", 0.1674, 0.1664, 0.5482], ["Ga", 0.333, 0.4997, 0.547], ["Ga", 0.4994, 0.8325, 0.5468], ["Ga", 0.4991, 0.3333, 0.548], ["Ga", 0.6672, 0.6673, 0.547], ["Ga", 0.8345, 0.0006, 0.5471], ["Ga", 0.6665, 0.1675, 0.5469], ["Ga", 0.8316, 0.5006, 0.5473], ["Ga", 0.9995, 0.8322, 0.5478], ["Ga", 0.0017, 0.3326, 0.5474], ["N", 0.0, 0.5, 0.5333], ["N", 0.1667, 0.8333, 0.5333], ["N", 0.0, 0.0, 0.5333], ["N", 0.1667, 0.3333, 0.5333], ["N", 0.3333, 0.6667, 0.5333], ["N", 0.3333, 0.1667, 0.5333], ["N", 0.5, 0.5, 0.5333], ["N", 0.6667, 0.8333, 0.5333], ["N", 0.5, 0.0, 0.5333], ["N", 0.6667, 0.3333, 0.5333], ["N", 0.8333, 0.6667, 0.5333], ["N", 0.8333, 0.1667, 0.5333], ["Ga", 0.0, 0.5, 0.4912], ["Ga", 0.1667, 0.8333, 0.4912], ["Ga", 0.0, 0.0, 0.4912], ["Ga", 0.1667, 0.3333, 0.4912], ["Ga", 0.3333, 0.6667, 0.4912], ["Ga", 0.3333, 0.1667, 0.4912], ["Ga", 0.5, 0.5, 0.4912], ["Ga", 0.6667, 0.8333, 0.4912], ["Ga", 0.5, 0.0, 0.4912], ["Ga", 0.6667, 0.3333, 0.4912], ["Ga", 0.8333, 0.6667, 0.4912], ["Ga", 0.8333, 0.1667, 0.4912], ["N", 0.1667, 0.6667, 0.4775], ["N", 0.3333, 1.0, 0.4775], ["N", 0.1667, 0.1667, 0.4775], ["N", 0.3333, 0.5, 0.4775], ["N", 0.5, 0.8333, 0.4775], ["N", 0.5, 0.3333, 0.4775], ["N", 0.6667, 0.6667, 0.4775], ["N", 0.8333, 1.0, 0.4775], ["N", 0.6667, 0.1667, 0.4775], ["N", 0.8333, 0.5, 0.4775], ["N", 0.0, 0.8333, 0.4775], ["N", 1.0, 0.3333, 0.4775], ["Ga", 0.1667, 0.6667, 0.4354], ["Ga", 0.3333, 1.0, 0.4354], ["Ga", 0.1667, 0.1667, 0.4354], ["Ga", 0.3333, 0.5, 0.4354], ["Ga", 0.5, 0.8333, 0.4354], ["Ga", 0.5, 0.3333, 0.4354], ["Ga", 0.6667, 0.6667, 0.4354], ["Ga", 0.8333, 1.0, 0.4354], ["Ga", 0.6667, 0.1667, 0.4354], ["Ga", 0.8333, 0.5, 0.4354], ["Ga", 0.0, 0.8333, 0.4354], ["Ga", 1.0, 0.3333, 0.4354], ["N", 0.0, 0.5, 0.4217], ["N", 0.1667, 0.8333, 0.4217], ["N", 0.0, 0.0, 0.4217], ["N", 0.1667, 0.3333, 0.4217], ["N", 0.3333, 0.6667, 0.4217], ["N", 0.3333, 0.1667, 0.4217], ["N", 0.5, 0.5, 0.4217], ["N", 0.6667, 0.8333, 0.4217], ["N", 0.5, 0.0, 0.4217], ["N", 0.6667, 0.3333, 0.4217], ["N", 0.8333, 0.6667, 0.4217], ["N", 0.8333, 0.1667, 0.4217], ["Ga", 0.0, 0.5, 0.3796], ["Ga", 0.1667, 0.8333, 0.3796], ["Ga", 0.0, 0.0, 0.3796], ["Ga", 0.1667, 0.3333, 0.3796], ["Ga", 0.3333, 0.6667, 0.3796], ["Ga", 0.3333, 0.1667, 0.3796], ["Ga", 0.5, 0.5, 0.3796], ["Ga", 0.6667, 0.8333, 0.3796], ["Ga", 0.5, 0.0, 0.3796], ["Ga", 0.6667, 0.3333, 0.3796], ["Ga", 0.8333, 0.6667, 0.3796], ["Ga", 0.8333, 0.1667, 0.3796], ["N", 0.1667, 0.6667, 0.3659], ["N", 0.3333, 1.0, 0.3659], ["N", 0.1667, 0.1667, 0.3659], ["N", 0.3333, 0.5, 0.3659], ["N", 0.5, 0.8333, 0.3659], ["N", 0.5, 0.3333, 0.3659], ["N", 0.6667, 0.6667, 0.3659], ["N", 0.8333, 1.0, 0.3659], ["N", 0.6667, 0.1667, 0.3659], ["N", 0.8333, 0.5, 0.3659], ["N", 0.0, 0.8333, 0.3659], ["N", 1.0, 0.3333, 0.3659], ["H", 0.3333, 1.0, 0.344], ["H", 0.1667, 0.1667, 0.344], ["H", 0.3333, 0.5, 0.344], ["H", 0.5, 0.8333, 0.344], ["H", 0.6667, 0.6667, 0.344], ["H", 0.6667, 0.1667, 0.344], ["H", 0.8333, 0.5, 0.344], ["H", 0.0, 0.8333, 0.344], ["H", 1.0, 0.3333, 0.344], ["Ga", 0.0076, 0.5034, 0.9994], ["Ga", 0.1698, 0.8406, 0.9969], ["Ga", 0.9917, 0.9886, 0.9995], ["Ga", 0.159, 0.327, 0.9988], ["Ga", 0.3365, 0.6721, 0.0021], ["Ga", 0.3309, 0.1669, 0.0013], ["Ga", 0.4986, 0.5009, 0.007], ["Ga", 0.6649, 0.8352, 0.9987], ["Ga", 0.5051, 0.0004, 0.998], ["Ga", 0.6714, 0.3358, 0.0012], ["Ga", 0.8326, 0.6614, 0.0024], ["Ga", 0.8342, 0.1689, 0.9965], ["N", 0.1708, 0.6757, 0.0134], ["N", 0.3387, 0.0033, 0.0128], ["N", 0.1586, 0.1612, 0.0134], ["N", 0.3275, 0.4948, 0.0136], ["N", 0.5035, 0.8344, 0.0146], ["N", 0.5009, 0.3342, 0.0139], ["N", 0.6654, 0.6693, 0.0144], ["N", 0.8319, 0.0009, 0.0126], ["N", 0.6696, 0.1683, 0.0133], ["N", 0.8395, 0.5003, 0.0147], ["N", 0.0001, 0.8291, 0.0142], ["N", 0.9982, 0.3317, 0.0135], ["Ga", 0.1663, 0.6686, 0.0553], ["Ga", 0.3343, 0.9992, 0.055], ["Ga", 0.1644, 0.1658, 0.0555], ["Ga", 0.3303, 0.4988, 0.0565], ["Ga", 0.5014, 0.8345, 0.0559], ["Ga", 0.5003, 0.3317, 0.0566], ["Ga", 0.6681, 0.6695, 0.0567], ["Ga", 0.8335, 0.0013, 0.0549], ["Ga", 0.6675, 0.1659, 0.055], ["Ga", 0.8351, 0.5, 0.0561], ["Ga", 0.0015, 0.8335, 0.0557], ["Ga", 0.9986, 0.3323, 0.0552], ["N", 0.0, 0.5, 0.0696], ["N", 0.1667, 0.8333, 0.0696], ["N", 0.0, 0.0, 0.0696], ["N", 0.1667, 0.3333, 0.0696], ["N", 0.3333, 0.6667, 0.0696], ["N", 0.3333, 0.1667, 0.0696], ["N", 0.5, 0.5, 0.0696], ["N", 0.6667, 0.8333, 0.0696], ["N", 0.5, 0.0, 0.0696], ["N", 0.6667, 0.3333, 0.0696], ["N", 0.8333, 0.6667, 0.0696], ["N", 0.8333, 0.1667, 0.0696], ["Ga", 0.0, 0.5, 0.1116], ["Ga", 0.1667, 0.8333, 0.1116], ["Ga", 0.0, 0.0, 0.1116], ["Ga", 0.1667, 0.3333, 0.1116], ["Ga", 0.3333, 0.6667, 0.1116], ["Ga", 0.3333, 0.1667, 0.1116], ["Ga", 0.5, 0.5, 0.1116], ["Ga", 0.6667, 0.8333, 0.1116], ["Ga", 0.5, 0.0, 0.1116], ["Ga", 0.6667, 0.3333, 0.1116], ["Ga", 0.8333, 0.6667, 0.1116], ["Ga", 0.8333, 0.1667, 0.1116], ["N", 0.1667, 0.6667, 0.1254], ["N", 0.3333, 1.0, 0.1254], ["N", 0.1667, 0.1667, 0.1254], ["N", 0.3333, 0.5, 0.1254], ["N", 0.5, 0.8333, 0.1254], ["N", 0.5, 0.3333, 0.1254], ["N", 0.6667, 0.6667, 0.1254], ["N", 0.8333, 1.0, 0.1254], ["N", 0.6667, 0.1667, 0.1254], ["N", 0.8333, 0.5, 0.1254], ["N", 0.0, 0.8333, 0.1254], ["N", 1.0, 0.3333, 0.1254], ["Ga", 0.1667, 0.6667, 0.1674], ["Ga", 0.3333, 1.0, 0.1674], ["Ga", 0.1667, 0.1667, 0.1674], ["Ga", 0.3333, 0.5, 0.1674], ["Ga", 0.5, 0.8333, 0.1674], ["Ga", 0.5, 0.3333, 0.1674], ["Ga", 0.6667, 0.6667, 0.1674], ["Ga", 0.8333, 1.0, 0.1674], ["Ga", 0.6667, 0.1667, 0.1674], ["Ga", 0.8333, 0.5, 0.1674], ["Ga", 0.0, 0.8333, 0.1674], ["Ga", 1.0, 0.3333, 0.1674], ["N", 0.0, 0.5, 0.1812], ["N", 0.1667, 0.8333, 0.1812], ["N", 0.0, 0.0, 0.1812], ["N", 0.1667, 0.3333, 0.1812], ["N", 0.3333, 0.6667, 0.1812], ["N", 0.3333, 0.1667, 0.1812], ["N", 0.5, 0.5, 0.1812], ["N", 0.6667, 0.8333, 0.1812], ["N", 0.5, 0.0, 0.1812], ["N", 0.6667, 0.3333, 0.1812], ["N", 0.8333, 0.6667, 0.1812], ["N", 0.8333, 0.1667, 0.1812], ["Ga", 0.0, 0.5, 0.2232], ["Ga", 0.1667, 0.8333, 0.2232], ["Ga", 0.0, 0.0, 0.2232], ["Ga", 0.1667, 0.3333, 0.2232], ["Ga", 0.3333, 0.6667, 0.2232], ["Ga", 0.3333, 0.1667, 0.2232], ["Ga", 0.5, 0.5, 0.2232], ["Ga", 0.6667, 0.8333, 0.2232], ["Ga", 0.5, 0.0, 0.2232], ["Ga", 0.6667, 0.3333, 0.2232], ["Ga", 0.8333, 0.6667, 0.2232], ["Ga", 0.8333, 0.1667, 0.2232], ["N", 0.1667, 0.6667, 0.237], ["N", 0.3333, 1.0, 0.237], ["N", 0.1667, 0.1667, 0.237], ["N", 0.3333, 0.5, 0.237], ["N", 0.5, 0.8333, 0.237], ["N", 0.5, 0.3333, 0.237], ["N", 0.6667, 0.6667, 0.237], ["N", 0.8333, 1.0, 0.237], ["N", 0.6667, 0.1667, 0.237], ["N", 0.8333, 0.5, 0.237], ["N", 0.0, 0.8333, 0.237], ["N", 1.0, 0.3333, 0.237], ["H", 0.3333, 1.0, 0.2589], ["H", 0.1667, 0.1667, 0.2589], ["H", 0.3333, 0.5, 0.2589], ["H", 0.5, 0.8333, 0.2589], ["H", 0.6667, 0.6667, 0.2589], ["H", 0.6667, 0.1667, 0.2589], ["H", 0.8333, 0.5, 0.2589], ["H", 0.0, 0.8333, 0.2589], ["H", 1.0, 0.3333, 0.2589], ["O", 0.6323, 0.1825, 0.9158], ["Al", 0.5067, 0.2633, 0.6688], ["Al", 0.3519, 0.9646, 0.6554], ["O", 0.1382, 0.3613, 0.7436], ["Al", 0.145, 0.643, 0.6535], ["Al", 0.0758, 0.2912, 0.8632], ["O", 0.5736, 0.1851, 0.6932], ["N", 0.725, 0.5285, 0.7598], ["O", 0.989, 0.536, 0.7402], ["Al", 0.7366, 0.5165, 0.9353], ["Ta", 0.2364, 0.696, 0.8693], ["O", 0.2022, 0.6016, 0.7817], ["O", 0.0557, 0.514, 0.9619], ["O", 0.1333, 0.6295, 0.6917], ["N", 0.4778, 0.2441, 0.8622], ["N", 0.1488, 0.01, 0.8469], ["O", 0.4586, 0.3905, 0.7555], ["O", 0.2334, 0.3473, 0.6427], ["O", 0.3628, 0.6644, 0.9635], ["Al", 0.677, 0.9913, 0.9422], ["Al", 0.3752, 0.493, 0.879], ["O", 0.8851, 0.2445, 0.7372], ["Al", 0.4786, 0.038, 0.7206], ["Al", 0.1964, 0.7996, 0.7057], ["O", 0.1844, 0.8967, 0.9589], ["O", 0.2075, 0.9449, 0.7893], ["N", 0.8906, 0.3578, 0.6912], ["O", 0.811, 0.8091, 0.8556], ["Ta", 0.5033, 0.2337, 0.9028], ["O", 0.0807, 0.1384, 0.6928], ["Ta", 0.1273, 0.4162, 0.7977], ["O", 0.8547, 0.9383, 0.8086], ["O", 0.8384, 0.9961, 0.749], ["O", 0.549, 0.6023, 0.8725], ["Al", 0.8124, 0.1371, 0.8799], ["O", 0.3578, 0.9294, 0.6919], ["Al", 0.5849, 0.3379, 0.7615], ["O", 0.787, 0.6422, 0.9641], ["O", 0.541, 0.9878, 0.961], ["O", 0.3258, 0.4923, 0.9152], ["Al", 0.6747, 0.0221, 0.6581], ["O", 0.0141, 0.9826, 0.6426], ["Ta", 0.0532, 0.4417, 0.7142], ["Ta", 0.7901, 0.2508, 0.776], ["Al", 0.9829, 0.4777, 0.8985], ["O", 0.2463, 0.3093, 0.8698], ["O", 0.9707, 0.9355, 0.9605], ["Al", 0.5385, 0.9466, 0.8163], ["O", 0.6943, 0.8473, 0.9578], ["O", 0.5145, 0.9935, 0.6416], ["N", 0.8097, 0.8636, 0.6924], ["O", 0.5946, 0.2954, 0.7995], ["O", 0.4638, 0.8241, 0.7909], ["O", 0.0637, 0.1119, 0.9217], ["O", 0.7844, 0.6896, 0.9139], ["Ta", 0.9986, 0.9523, 0.6818], ["Al", 0.5724, 0.5894, 0.7598], ["O", 0.3021, 0.1884, 0.9632], ["O", 0.9423, 0.67, 0.8091], ["Al", 0.8625, 0.1053, 0.8156], ["O", 0.3987, 0.3216, 0.6834], ["O", 0.7054, 0.9781, 0.904], ["O", 0.8832, 0.4344, 0.7929], ["Al", 0.993, 0.169, 0.7515], ["N", 0.0228, 0.593, 0.8677], ["Al", 0.2405, 0.9402, 0.8251], ["O", 0.3564, 0.0693, 0.7393], ["N", 0.6802, 0.8743, 0.6413], ["O", 0.6442, 0.0904, 0.8642], ["Al", 0.8156, 0.7956, 0.9452], ["Ta", 0.3646, 0.734, 0.7592], ["O", 0.5896, 0.8545, 0.8417], ["O", 0.6706, 0.3434, 0.6452], ["O", 0.2358, 0.7861, 0.7412], ["Al", 0.6937, 0.9018, 0.722], ["O", 0.793, 0.675, 0.6435], ["Al", 0.8362, 0.3533, 0.6549], ["N", 0.9586, 0.2259, 0.787], ["Al", 0.7219, 0.6575, 0.8777], ["Al", 0.3625, 0.5428, 0.6627], ["O", 0.3769, 0.1334, 0.6442], ["Al", 0.8083, 0.841, 0.7687], ["Al", 0.694, 0.7868, 0.8262], ["O", 0.5203, 0.8989, 0.7341], ["O", 0.6774, 0.7494, 0.7412], ["Ta", 0.2222, 0.5318, 0.9413], ["N", 0.9706, 0.2984, 0.8982], ["O", 0.2898, 0.6272, 0.6414], ["O", 0.1579, 0.6025, 0.9108], ["O", 0.7043, 0.0438, 0.6963], ["N", 0.6979, 0.1093, 0.8066], ["O", 0.6614, 0.7001, 0.7935], ["N", 0.8348, 0.1706, 0.9541], ["Al", 0.0022, 0.2213, 0.9329], ["O", 0.2133, 0.4411, 0.6901], ["O", 0.5048, 0.6673, 0.6853], ["Ta", 0.8913, 0.5296, 0.8375], ["O", 0.7562, 0.547, 0.8568], ["O", 0.2977, 0.576, 0.8603], ["O", 0.9542, 0.8079, 0.7605], ["O", 0.8452, 0.4535, 0.9204], ["O", 0.4152, 0.6013, 0.7517], ["O", 0.235, 0.7848, 0.8363], ["Ta", 0.9112, 0.6123, 0.7678], ["Al", 0.7432, 0.2172, 0.7116], ["N", 0.1845, 0.819, 0.6443], ["N", 0.2636, 0.374, 0.7979], ["Ta", 0.1717, 0.9803, 0.7524], ["O", 0.4355, 0.0227, 0.8266], ["N", 0.9282, 0.1134, 0.8533], ["O", 0.5064, 0.5567, 0.6404], ["N", 0.6475, 0.2178, 0.7466], ["O", 0.1437, 0.3368, 0.958], ["O", 0.0964, 0.8866, 0.7085], ["O", 0.7844, 0.3309, 0.8465], ["O", 0.9866, 0.4996, 0.6394], ["Ta", 0.1808, 0.0481, 0.9391], ["Al", 0.5676, 0.9149, 0.8767], ["O", 0.5701, 0.4114, 0.9184], ["Al", 0.9668, 0.967, 0.8442], ["Al", 0.276, 0.3268, 0.761], ["Al", 0.2276, 0.2887, 0.6787], ["O", 0.0667, 0.3985, 0.8366], ["O", 0.3979, 0.8393, 0.8886], ["Ta", 0.6721, 0.7283, 0.6633], ["Ta", 0.5959, 0.2132, 0.8345], ["Al", 0.768, 0.288, 0.9399], ["O", 0.6952, 0.3623, 0.9627], ["Al", 0.2725, 0.1598, 0.8676], ["N", 0.1449, 0.1337, 0.7546], ["N", 0.3039, 0.1057, 0.9061], ["O", 0.8064, 0.1855, 0.6416]]}, "definitions": "The barrier for holes is the channel's valence edge less the insulator's, and that for electrons is the insulator's conduction edge less the channel's. By our own rule, the glass's valence edge passes over one filled level for every 20 anions, which in oxides usually puts it 0.2 to 0.7 eV under the highest, and with nitrogen can put it further. Its conduction edge passes over up to as many empty levels that are spread over fewer than ten atoms.", "run_times": ["r²SCAN and HSE06 on the channel's crystal (4 atoms): 11 s on 16 vCPUs (Intel Xeon).", "melt, quench and vibrations of the glass with PET-MAD, 6 runs (116 atoms): 1,038 to 3,293 s each on 4 vCPUs (AMD EPYC, Intel Xeon).", "r²SCAN relaxation of the glass in the DFT code, 6 runs (116 atoms): 190 to 523 s each on 16 vCPUs (Intel Xeon).", "levels of the glass in the DFT code, once with HSE06 and twice with dielectric-dependent PBE0, 6 runs (116 atoms): 250 to 415 s each on 16 vCPUs (Intel Xeon).", "melt and quench of the insulator on the channel with PET-MAD, 10 runs (300 atoms): 1,375 to 2,218 s each on 16 vCPUs (AMD EPYC).", "r²SCAN relaxation of the stack in the DFT code, 10 runs (390 atoms): 388 to 850 s each on 16 vCPUs (Intel Xeon)."]}